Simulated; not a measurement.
{"formula": "Ag3Bi3GeS8", "space_group": "R-3m", "property": "orbital make-up of the electronic states", "method": {"name": "r²SCAN, with Löwdin's projections of the states", "program": "our DFT code", "known_error": "In our tests on 61 crystals, our DFT code and VASP agreed within 0.05 eV on a centre and 1 point on a share nine times in ten, but another choice of orbitals often changes a share by 10 to 60% of itself, and typically moves a centre by 0.1 eV, or by 0.3 for an early metal's d and 0.7 for a metal's p."}, "notes": ["Our DFT code projects the states on free atoms' orbitals, made orthogonal by Löwdin's method, and our own script averages over energy, so counts and shares are approximate.", "A shell's centre is the mean energy of the middle 80% of its filled states, over all its element's atoms, and its marks are the means around their 10% and 90% points. Its count includes its share of the bonds, so a formally empty shell has one too.", "Energies are from the valence-band top, and states are counted down to −12 eV, or −17 for Bi 6s, Bi 6p, Ge 4s, Ge 4p and S 3p. A shell may have gaps between its marks, so its centre is a mean and needn't be a level. Weight in a distant band can pull a mark far out, and the centre too.", "The shares of the highest filled and the lowest empty state are means over any states that are degenerate with them. Those within 0.3 eV can differ, since a flatter band nearby can outweigh that state.", "The rest of the states lies in shells that aren't named, such as most elements' outer s, or in no orbital, as between the atoms. Most metals' empty p shells aren't projected on, so their neighbours' counts and shares take in part of that weight.", "These states are calculated without spin–orbit coupling, which would split Bi 6p.", "The remaining notes are on the crystal's structure and ground state.", "r²SCAN puts Cu's and Ag's filled d levels too high, so such a compound's gap is typically 0.6 to 1.1 eV too narrow, and can close."], "values": {"filled_shells": {"Ag 4d": {"electrons_per_atom": 9.8, "centre_eV": -3.46, "lower_mark_eV": -4.6, "upper_mark_eV": -1.8}, "Bi 6s": {"electrons_per_atom": 2.0, "centre_eV": -10.56, "lower_mark_eV": -14.2, "upper_mark_eV": -3.3}, "Bi 6p": {"electrons_per_atom": 2.2, "centre_eV": null, "lower_mark_eV": null, "upper_mark_eV": -1.7}, "Ge 4s": {"electrons_per_atom": 1.3, "centre_eV": -9.79, "lower_mark_eV": -15.0, "upper_mark_eV": -7.7}, "Ge 4p": {"electrons_per_atom": 2.1, "centre_eV": null, "lower_mark_eV": null, "upper_mark_eV": -3.0}, "S 3p": {"electrons_per_atom": 4.7, "centre_eV": -3.21, "lower_mark_eV": -5.9, "upper_mark_eV": -1.0}}, "shares_within_0.3_eV_of_the_valence_band_top_percent": {"S 3p": 69, "Ag 4d": 18, "Bi 6s": 9, "Bi 6p": 2, "the rest": 2}, "shares_within_0.3_eV_of_the_conduction_band_bottom_percent": {"S 3p": 53, "Ge 4s": 29, "Bi 6p": 4, "Ag 4d": 3, "Ge 4p": 1, "the rest": 11}, "shares_of_the_highest_filled_state_percent": {"S 3p": 70, "Ag 4d": 19, "Bi 6s": 9, "the rest": 2}, "shares_of_the_lowest_empty_state_percent": {"S 3p": 53, "Ge 4s": 30, "Ag 4d": 5, "the rest": 12}}, "structure": {"cell": {"a": 7.911, "c": 19.024}, "sites": [["Ag", "9d", 0.5, 0, 0.5], ["Bi", "9e", 0.5, 0, 0], ["Ge", "3a", 0, 0, 0], ["S", "6c", 0, 0, 0.2478], ["S", "18h", 0.1448, 0.8552, 0.0768]], "relaxed_in": "r²SCAN", "starting_structure": "a calculated one from the Alexandria database"}, "ground_state": {"method": "r²SCAN", "program": "our DFT code", "energy_above_hull_meV_per_atom": 74, "magnetic_order": "none"}, "notes_on_the_results": {"notes": ["Part of Bi 6p lies far down, among the s bands, which pull its lower mark down to −12.4 eV, and can pull its centre too, which comes out at −4.80 eV, so neither is given as a value.", "Part of Ge 4p lies far down, among the s bands, which pull its lower mark down to −13.7 eV, and can pull its centre too, which comes out at −6.91 eV, so neither is given as a value."]}, "run_times": {"this_property": ["Our DFT code, r²SCAN single point with density of states (15 atoms, 5×5×5 k-mesh, 9×9×9 k-mesh for the density of states): 21 s on 16 vCPUs (AMD EPYC)."]}}